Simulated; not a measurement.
{"formula": "NaNbO3", "space_group": "Pbcm", "property": "Bader charges", "method": {"name": "r²SCAN, with Bader's analysis of the density", "program": "our DFT code", "known_error": "In our tests on over 100 crystals, our DFT code's and VASP's mean charges of an element differed by 0.01 e in the median, and by about 0.3 e at most, in perchlorates, where our DFT code's match a calculation with all the electrons."}, "notes": ["A Bader charge is not an oxidation state: in a salt it's usually smaller, and in an alloy it also counts how the atoms share the space.", "Our own script averages the atoms' charges, and gives any maximum of the density on a bond between two like atoms of a non-metal or metalloid to those atoms.", "The remaining notes are on the crystal's structure and ground state.", "The gap in r²SCAN is typically 20 to 30% too narrow, by our tests."], "structure": {"cell": {"a": 5.503, "b": 5.579, "c": 15.452}, "sites": [["Na", "4c", 0.2582, 0.25, 0], ["Na", "4d", 0.2598, 0.2034, 0.25], ["Nb", "8e", 0.2438, 0.724, 0.1252], ["O", "4c", 0.6827, 0.25, 0], ["O", "4d", 0.1812, 0.7752, 0.25], ["O", "8e", 0.0411, 0.0449, 0.1079], ["O", "8e", 0.4579, 0.0337, 0.6428]], "relaxed_in": "r²SCAN", "starting_structure": "a measured one from the Crystallography Open Database"}, "values": {"mean_charges_e": {"Na": 0.89, "Nb": 2.88, "O": -1.26}, "mean_basin_volumes_Å3": {"Na": 8.1, "Nb": 9.0, "O": 14.1}}, "ground_state": {"method": "r²SCAN", "program": "our DFT code", "energy_above_hull_meV_per_atom": 0, "magnetic_order": "none"}, "run_times": {"this_property": ["Our DFT code, r²SCAN single point with Bader charges (40 atoms, 100 k-points): 35 s on 16 vCPUs (Intel Xeon)."]}}